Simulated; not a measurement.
{"material": "amorphous Ge₄₃Sb₂₅Se₃₂", "family": "selector and phase-change alloys", "design": {"base": "Ge", "second": "Se", "second_percent": 32, "third": "Sb", "third_percent": 25, "fourth": null, "fourth_percent": 0}, "nominal_atomic_percent": {"Ge": 43.0, "Sb": 25.0, "Se": 32.0}, "method": "One cell of this glass, which learned potentials quenched from the melt and DFT then relaxed. One cell's values scatter about the glass's. The melts were cooled under a load, which was chosen to bring six trial glasses near their measured densities. So fast a quench leaves more disorder than a real glass has, and the composition may really crystallise or unmix. VASP then calculated the cells in r²SCAN+rVV10 at one k-point, without spin. A cell counts as relaxed if no force is over 0.15 eV/Å. A learned potential proposes how the ions follow a strain or a field, and directions in which it slides are pinned. That can leave one cell's modulus a fifth too high. The moduli are Voigt's averages, an upper bound. Neighbours are counted within 0.4 Å of the sum of their covalent radii but not across four-membered rings, and their means are over the atoms. The mean bond length averages each kind of bond's median. The formation energy is from the elements' crystals and molecules, whose runs had their own cutoff and k-meshes, with no correction. The electrons' responses are plain r²SCAN's. The spectrum is of independent electrons on a finer mesh, with the empty bands raised by HSE06's shift. Tauc's line is fitted where α is 100,000 to 400,000 per cm. The index is at 1550 nm, from that spectrum alone. The index leaves out the defects' absorption, below the Tauc gap or under 0.25 eV in r²SCAN. A nearly gapless cell's index can be a fifth from the others'.", "check_against_measurements": {"summary": "Against measurements on chalcogenide films and glasses, this method's mean error, and its root-mean-square error in a change, were: density 3% low and 4% (32 cases, and 1 with no value); Young's modulus 14% low and 20% (32 cases); index 7% high and 11% (18 cases); dielectric constant κ 4% high and 24% (8 cases, and 2 with no value); Tauc gap 22% low and 29% (27 cases). Over amorphous materials of all sorts, they were 1% high and 2% for 50 bond lengths, and 1% high and 13% for 53 coordination numbers. Between like materials the Tauc gap did no better than predicting no change. There were too few cases to judge dielectric constant κ. No formation energy or thermal conductivity was compared.", "properties": {"density": {"bar": "met", "least_change_taken_as_resolved": "10%"}, "Young's modulus": {"bar": "missed, with an error in a change of 20%, against a bar of 13% and 44% for predicting no change", "least_change_taken_as_resolved": "22%"}, "refractive index": {"bar": "missed, with an error in a change of 11%, against a bar of 3.5% and 22% for predicting no change", "least_change_taken_as_resolved": "13%"}, "mean bond length": {"bar": "missed, with an error in a change of 2.7% among films, against a bar of 2% and 22% for predicting no change", "least_change_taken_as_resolved": "4%"}, "mean coordination number": {"bar": "missed, with an error in a change of 13% (15% among films), against a bar of 10% and 69% for predicting no change", "least_change_taken_as_resolved": "17%"}}, "failed": {"Tauc gap, between like materials": "an error in a change of 29%, against a bar of 9% and 24% for predicting no change"}}, "atoms_in_the_cell": {"Ge": 44, "Sb": 26, "Se": 33}, "density_g_per_cm3": 5.249, "youngs_modulus_gpa": 37.657, "mean_coordination": 3.126, "mean_bond_length_angstrom": 2.571, "formation_energy_ev_per_atom": -0.012, "refractive_index": 4.422, "tauc_gap_ev": 0.513, "bulk_modulus_gpa": 26.925, "shear_modulus_gpa": 14.862, "hse06_gap_between_levels_at_gamma_ev": 0.536, "failures": ["It gave no response to a field. Its gap in r²SCAN is under 0.25 eV, which is too narrow for a finite field."], "structure_from_the_learned_potential": {"cubic_cell_side_angstrom": 14.13, "positions_angstrom": {"Ge": [[13.705, 11.811, 7.641], [12.563, 3.912, 4.848], [0.778, 8.395, 9.641], [13.316, 13.976, 11.231], [1.469, 2.609, 12.047], [5.167, 11.781, 14.095], [10.379, 3.724, 12.75], [1.73, 8.0, 7.417], [11.446, 8.375, 10.941], [9.094, 5.835, 12.63], [9.677, 12.083, 12.319], [11.47, 11.637, 6.658], [9.948, 1.704, 6.342], [8.198, 12.941, 8.789], [10.232, 8.779, 13.579], [6.263, 10.363, 12.29], [14.122, 13.315, 4.158], [1.246, 5.847, 6.301], [6.773, 9.319, 5.467], [1.192, 4.854, 2.325], [10.26, 2.759, 10.52], [5.17, 1.457, 13.841], [6.306, 1.264, 6.795], [2.987, 13.513, 6.162], [6.77, 0.096, 4.66], [4.01, 4.084, 8.811], [1.165, 9.904, 13.437], [12.999, 10.87, 13.585], [1.418, 1.005, 3.076], [13.45, 11.801, 10.12], [6.774, 3.553, 0.014], [5.94, 12.223, 8.073], [3.658, 8.073, 11.469], [5.413, 11.346, 5.77], [14.012, 2.918, 3.081], [7.454, 4.917, 5.249], [1.216, 10.474, 11.001], [0.921, 10.113, 6.313], [8.339, 1.182, 8.093], [4.151, 8.178, 7.852], [8.916, 3.012, 4.509], [0.456, 6.498, 11.158], [10.511, 13.598, 5.537], [11.649, 10.771, 11.453]], "Sb": [[14.004, 4.123, 10.182], [4.864, 2.573, 2.466], [9.904, 10.935, 8.641], [11.991, 2.152, 1.577], [9.976, 7.235, 6.847], [4.491, 13.067, 3.896], [11.309, 4.603, 8.851], [7.936, 9.013, 7.827], [2.264, 1.006, 0.479], [0.455, 0.013, 6.657], [12.985, 13.561, 13.909], [5.096, 10.163, 9.626], [0.06, 10.583, 3.799], [12.296, 2.534, 7.133], [3.131, 2.263, 4.814], [3.247, 10.288, 2.779], [9.809, 10.99, 2.89], [1.03, 7.329, 0.818], [7.637, 3.011, 9.905], [7.886, 8.716, 3.089], [10.661, 4.279, 3.003], [11.566, 9.747, 4.836], [5.582, 1.259, 11.13], [2.514, 11.913, 0.501], [4.361, 0.241, 8.276], [2.941, 5.143, 4.333]], "Se": [[7.792, 13.075, 11.166], [8.375, 12.423, 5.105], [3.801, 3.314, 11.237], [8.403, 10.547, 13.738], [6.248, 4.753, 2.074], [3.11, 11.098, 6.788], [8.976, 2.603, 0.17], [5.227, 7.493, 5.803], [3.177, 11.74, 10.47], [2.874, 3.628, 0.969], [10.405, 13.686, 13.914], [6.83, 5.126, 12.334], [1.449, 4.071, 8.045], [5.373, 8.255, 13.134], [2.226, 6.213, 12.787], [9.304, 7.282, 10.681], [1.288, 0.693, 10.555], [6.479, 13.745, 0.487], [9.539, 6.985, 4.302], [5.652, 3.448, 6.164], [9.248, 6.895, 0.61], [13.197, 6.153, 5.444], [3.206, 7.771, 2.091], [11.266, 0.583, 10.11], [4.633, 6.445, 9.539], [12.642, 8.276, 8.811], [11.8, 13.789, 3.484], [11.748, 9.683, 1.218], [7.845, 1.426, 3.036], [12.553, 3.789, 13.644], [8.617, 5.101, 7.488], [12.697, 7.077, 12.512], [5.792, 10.71, 2.08]]}}, "structure_relaxed_by_dft": {"cubic_cell_side_angstrom": 14.157, "positions_angstrom": {"Ge": [[13.73, 11.861, 7.687], [12.573, 3.973, 4.842], [0.676, 8.385, 9.64], [13.36, 13.966, 11.302], [1.584, 2.537, 12.183], [5.418, 11.679, 13.905], [10.436, 3.761, 12.776], [1.702, 8.051, 7.441], [11.447, 8.38, 10.892], [9.107, 5.856, 12.659], [9.716, 12.107, 12.429], [11.47, 11.702, 6.713], [9.932, 1.782, 6.358], [8.172, 12.954, 8.832], [10.319, 8.784, 13.652], [6.637, 10.044, 12.208], [14.074, 13.43, 4.225], [1.189, 5.886, 6.338], [6.709, 9.343, 5.472], [1.18, 4.848, 2.236], [10.335, 2.763, 10.565], [5.269, 1.455, 13.799], [6.34, 1.241, 6.786], [3.03, 13.669, 6.079], [6.829, 0.065, 4.636], [4.035, 4.173, 8.835], [1.221, 9.908, 13.408], [13.047, 10.84, 13.625], [1.332, 1.049, 3.049], [13.423, 11.811, 10.158], [6.831, 3.543, 0.038], [5.888, 12.237, 8.093], [3.642, 8.228, 11.729], [5.321, 11.371, 5.773], [13.99, 2.945, 3.061], [7.372, 4.973, 5.189], [1.146, 10.452, 10.973], [0.887, 10.164, 6.317], [8.361, 1.191, 8.134], [4.1, 8.242, 7.953], [8.86, 3.062, 4.506], [0.407, 6.44, 11.111], [10.508, 13.676, 5.6], [11.628, 10.749, 11.519]], "Sb": [[14.007, 4.014, 10.188], [4.899, 2.549, 2.542], [9.856, 10.918, 8.664], [11.932, 2.178, 1.592], [9.933, 7.229, 6.867], [4.555, 13.058, 3.825], [11.405, 4.623, 8.921], [7.889, 9.036, 7.823], [2.467, 1.033, 0.484], [0.449, 0.056, 6.74], [13.116, 13.517, 14.004], [4.988, 10.204, 9.692], [0.011, 10.714, 3.828], [12.315, 2.576, 7.124], [2.999, 2.299, 4.793], [3.265, 10.298, 2.647], [9.823, 11.052, 2.902], [0.984, 7.442, 0.713], [7.713, 3.05, 9.931], [7.861, 8.753, 3.092], [10.653, 4.302, 3.009], [11.586, 9.819, 4.855], [5.781, 1.256, 11.13], [2.712, 11.914, 0.297], [4.35, 0.269, 8.273], [2.858, 5.162, 4.351]], "Se": [[7.794, 13.059, 11.24], [8.423, 12.401, 5.126], [3.892, 3.257, 11.226], [8.538, 10.547, 13.951], [6.371, 4.74, 2.117], [3.046, 11.182, 6.774], [9.017, 2.522, 0.068], [5.18, 7.508, 5.918], [3.021, 11.796, 10.324], [3.026, 3.685, 0.988], [10.531, 13.73, 13.982], [6.844, 5.118, 12.372], [1.443, 4.053, 8.043], [5.409, 8.193, 13.3], [2.162, 6.191, 12.781], [9.24, 7.404, 10.767], [1.278, 0.679, 10.582], [6.573, 13.716, 0.432], [9.485, 7.009, 4.314], [5.64, 3.41, 6.19], [9.33, 6.886, 0.643], [13.155, 6.234, 5.511], [3.221, 7.766, 1.928], [11.308, 0.556, 10.207], [4.467, 6.532, 9.687], [12.601, 8.264, 8.748], [11.749, 13.857, 3.528], [11.842, 9.64, 1.271], [8.005, 1.341, 3.022], [12.587, 3.859, 13.754], [8.542, 5.141, 7.444], [12.633, 6.969, 12.452], [5.849, 10.72, 2.018]]}}, "run_times": ["melt and quench on a learned NEP in LAMMPS, and an anneal on PET-MAD-S 1.6, 6 runs (97 to 103 atoms): 904 to 1,416 s each on 4 vCPUs (AMD EPYC).", "r²SCAN+rVV10 relaxation in VASP, 6 runs (97 to 103 atoms): 463 to 1,242 s each on 16 vCPUs (AMD EPYC, Intel Xeon).", "r²SCAN response to a field in VASP, 3 runs (97 to 103 atoms): 1,578 to 3,289 s each on 16 vCPUs (AMD EPYC, Intel Xeon).", "r²SCAN+rVV10 force constants in VASP, 3 runs (97 to 103 atoms): 327 to 607 s each on 16 vCPUs (AMD EPYC, Intel Xeon).", "r²SCAN+rVV10 elastic constants in VASP, 6 runs (97 to 103 atoms): 616 to 996 s each on 16 vCPUs (AMD EPYC, Intel Xeon).", "HSE06 levels in VASP, 4 runs (97 to 103 atoms): 123 to 214 s each on 16 vCPUs (AMD EPYC, Intel Xeon).", "r²SCAN optical spectrum in VASP, 4 runs (97 to 103 atoms): 277 to 616 s each on 16 vCPUs (AMD EPYC, Intel Xeon).", "r²SCAN response to a field in VASP, with no result: 83 s on 16 vCPUs (Intel Xeon)."]}